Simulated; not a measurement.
{"formula": "BiCrS3", "space_group": "P2_1/m", "property": "band gap", "method": {"name": "HSE06, without phonons or spin–orbit coupling, but for the values that name the coupling", "program": "dft", "known_error": "In our tests on 44 magnetic insulators of 3d metals, HSE06 missed the measured gap, mostly an edge of absorption, by 0.7 eV on average, and was usually too wide."}, "notes": ["The least direct gap is taken within one spin.", "HSE06's band edges were sought on its k-mesh, at points where the ground state's bands lie at or near their edges, and where its own levels pointed to a narrower gap. So a place that symmetry doesn't fix is usually taken from those bands, and is only rough.", "HSE06 can open a false gap in a magnetic chalcogenide, pnictide or intermetallic compound of V, Cr, Fe, Co or Ni that is really a metal, or make a real gap far too wide: in one of our tests three times the measured one.", "That is with the moments along c, and is only an estimate, since a magnet's band edges may be other states in the two methods.", "Coordinates of k are in the reciprocal axes of the conventional cell.", "The remaining notes are on the crystal's structure and ground state.", "r²SCAN+rVV10 can choose the wrong magnetic order, or give one to a crystal that really has none."], "caution": "The crystal's structure or ground state is in some doubt; see the notes after the results.", "structure": {"cell": {"a": 6.624, "b": 3.685, "c": 8.979, "beta": 90.86}, "sites": [["Bi", "2e", 0.0799, 0.25, 0.2031], ["Cr", "2e", 0.4263, 0.25, 0.8293], ["S", "2e", 0.1256, 0.25, 0.6574], ["S", "2e", 0.443, 0.25, 0.321], ["S", "2e", 0.6994, 0.25, 0.0132]], "relaxed_in": "r²SCAN+rVV10", "starting_structure": "a calculated one from the Alexandria database"}, "values": {"band_gap_eV": 1.12, "gap_type": "between opposite spins", "valence_top_at": "zone-boundary point k = (0.5, 0, 0)", "conduction_bottom_at": "near k = (0.32, 0, −0.18)", "least_direct_gap_eV": 1.17, "least_direct_gap_at": "near k = (0.34, 0, −0.14)", "band_gap_with_spin_orbit_eV": 1.02}, "ground_state": {"method": "r²SCAN+rVV10", "program": "dft", "energy_above_hull_meV_per_atom": 102, "band_gap_eV": 0.69, "band_gap_with_spin_orbit_eV": 0.6, "magnetic_order": "ferromagnetic", "kind_of_order_is_decided_in_this_method": false}, "notes_on_the_results": {"notes": ["The valence top is in the minority spin, and the conduction bottom in the other.", "At their nearest, the two edges' k-points lie 0.22 Å⁻¹ apart.", "The gap with spin–orbit coupling is HSE06's, less the 0.10 eV that the coupling takes from the gap in r²SCAN+rVV10 on this structure.", "The coupling changes the ground state's gap by at most a third, and on average narrows its direct gaps by under a third of the least one, so the bands are taken not to be inverted by it.", "The remaining notes are on the crystal's structure and ground state.", "The crystal lies 102 meV per atom above another structure of this formula, one built by analogy with a form of CrSbS₃, in space group Pnma.", "The magnetic order is undecided, since the lowest states are too close to rank with confidence.", "The gap depends on the order: in r²SCAN+rVV10 and on the same k-points, another state, with opposed spins and no net moment, has a gap that is 0.09 eV wider."]}, "run_times": {"this_property": ["HSE06 single point with band energies, 2 runs (10 atoms, 36 k-points, bands at 10 k-points, spin-polarised): 39 to 42 s each on 16 vCPUs (AMD EPYC).", "PBEsol+U single point, 6 runs (10 atoms, 18 k-points, spin-polarised): 4 to 14 s each on 4 vCPUs, summing to 61 s.", "PBEsol+U search for the lowest filling of the orbitals (10 atoms, 18 k-points, spin-polarised, light settings): 9 s on 4 vCPUs (Intel Xeon).", "Together these used 26 vCPU-minutes."]}}